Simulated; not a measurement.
{"formula": "Ti4GaCN2", "space_group": "P6_3/mmc", "property": "Bader charges", "method": {"name": "r²SCAN, with Bader's analysis of the density", "program": "our DFT code", "known_error": "In our tests on over 100 crystals, our DFT code's and VASP's mean charges of an element differed by 0.01 e in the median, and by about 0.3 e at most, in perchlorates, where our DFT code's match a calculation with all the electrons."}, "notes": ["Sites are numbered by element in the order of the structure's list, and are given only where an element's atoms differ by 0.05 e or more.", "A Bader charge is not an oxidation state: in a salt it's usually smaller, and in an alloy it also counts how the atoms share the space.", "Our own script averages the atoms' charges, and gives any maximum of the density on a bond between two like atoms of a non-metal or metalloid to those atoms.", "Electrons between the atoms, as in an electride, count as an atom's unless the density has a maximum there."], "values": {"mean_charges_e": {"Ti": 1.64, "Ga": -1.01, "C": -1.9, "N": -1.83}, "charges_of_unlike_sites_e": {"Ti1": 1.49, "Ti2": 1.8}, "mean_basin_volumes_Å3": {"Ti": 8.7, "Ga": 21.0, "C": 12.2, "N": 11.4}}, "structure": {"cell": {"a": 3.015, "c": 23.093}, "sites": [["Ti", "4e", 0, 0, 0.1568], ["Ti", "4f", "1/3", "2/3", 0.0534], ["Ga", "2c", "1/3", "2/3", 0.25], ["C", "2a", 0, 0, 0], ["N", "4f", "1/3", "2/3", 0.6084]], "relaxed_in": "r²SCAN", "starting_structure": "a calculated one, made by putting other elements into a structure from the Materials Project or the Crystallography Open Database and relaxing it with the learned potential PET-OMat"}, "ground_state": {"method": "r²SCAN", "program": "our DFT code", "energy_above_hull_meV_per_atom": 11, "magnetic_order": "none"}, "run_times": {"this_property": ["Our DFT code, r²SCAN single point with Bader charges (16 atoms, 768 k-points): 38 s on 4 vCPUs (AMD EPYC)."]}}